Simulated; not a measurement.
{"formula": "Sc6NiAl2", "space_group": "P-62m", "property": "plasma frequency and Fermi velocity", "method": {"name": "r²SCAN", "program": "The DFT code and BoltzTraP2 26.3.1", "known_error": "In our tests on 28 metals, its plasma frequencies missed the measured ones by 13% in the median and were mostly too high, most of all in the magnets Fe and FeSn, at 1.7 and 2.6 times the measured."}, "notes": ["BoltzTraP2 interpolated the bands from 120 irreducible k-points. The sums over the Fermi surface are at 300 K, without spin–orbit coupling. The plasma frequency is Drude's, unscreened. All electrons are taken to have one mean free path λ, which isn't calculated. Correlations that make electrons heavier are left out.", "These are the figures of the magnetic order that is given, and can change much with that order.", "The remaining notes are on the crystal's structure and ground state.", "r²SCAN can give a metal moments that are too large, or that the real one lacks, and can choose the wrong order."], "values": {"plasma_frequency_eV": 2.84, "rms_fermi_velocity_1e5_m_per_s": 2.92, "resistivity_times_mean_free_path_1e-16_ohm_m2": 20.5, "lowest_plasma_frequency_eV": 1.6, "highest_plasma_frequency_eV": 4.38, "resistivity_times_mean_free_path_along_best_axis_1e-16_ohm_m2": 9.44, "resistivity_times_mean_free_path_along_worst_axis_1e-16_ohm_m2": 49.2, "spin_polarisation_of_current_percent": 11}, "structure": {"cell": {"a": 7.993, "c": 3.418}, "sites": [["Sc", "3f", 0.398, 0, 0], ["Sc", "3g", 0.7549, 0, 0.5], ["Ni", "1a", 0, 0, 0], ["Al", "2d", "1/3", "2/3", 0.5]], "relaxed_in": "r²SCAN", "starting_structure": "a calculated one from the Open Quantum Materials Database"}, "ground_state": {"method": "r²SCAN", "program": "dft", "energy_above_hull_meV_per_atom": 23, "magnetic_order": "ferromagnetic"}, "notes_on_the_results": {"notes": ["The plasma frequency is 1.60 eV in the ab plane and 4.38 along c, with a root mean square of 2.84.", "The resistivity times λ is 49.2 × 10⁻¹⁶ Ω m² in the ab plane and 9.44 along c, with a harmonic mean of 20.5.", "The mean plasma frequency is 2.12 eV for the majority spin and 1.89 eV for the minority spin, which add in squares. In these sums the two spins have 0.63 and 0.13 states per eV and atom, with root-mean-square velocities of 2.39 and 4.71 × 10⁵ m/s. With one relaxation time, the current's spin polarisation is 11%, in favour of the majority spin."]}, "run_times": {"this_property": ["r²SCAN single point with band energies, 3 runs (9 atoms, 720 k-points, spin-polarised): from 31 s (bands at 56 k-points) to 43 s (bands at 320 k-points) on 16 vCPUs (AMD EPYC), summing to 1.8 min.", "BoltzTraP2, band interpolation and Boltzmann transport, 2 runs (9 atoms): 5 s (16 bands, 56 irreducible k-points) and 5 s (15 bands, 120 irreducible k-points) on 4 vCPUs (AMD EPYC).", "Together these used 29 vCPU-minutes."]}}